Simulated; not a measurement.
{"formula": "Gd(OH)2I", "space_group": "P2_1/m", "property": "Bader charges", "method": {"name": "r²SCAN+rVV10, with Bader's analysis of the density", "program": "our DFT code", "known_error": "In our tests on over 100 crystals, our DFT code's and VASP's mean charges of an element differed by 0.01 e in the median, and by about 0.3 e at most, in perchlorates, where our DFT code's match a calculation with all the electrons."}, "notes": ["A Bader charge is not an oxidation state: in a salt it's usually smaller, and in an alloy it also counts how the atoms share the space.", "Our own script averages the atoms' charges, and gives any maximum of the density on a bond between two like atoms of a non-metal or metalloid to those atoms.", "The values leave out spin–orbit coupling.", "The remaining notes are on the crystal's structure and ground state.", "The gap in r²SCAN+rVV10 is typically 20 to 30% too narrow, by our tests.", "With spin–orbit coupling a gap in r²SCAN+rVV10 is usually too narrow, so it needn't be nearer the real one than the gap without.", "r²SCAN+rVV10 can choose the wrong magnetic order, or give one to a crystal that really has none."], "values": {"mean_charges_e": {"Gd": 2.19, "O": -1.32, "H": 0.57, "I": -0.68}, "mean_basin_volumes_Å3": {"Gd": 15.2, "O": 13.8, "H": 2.4, "I": 38.3}}, "structure": {"cell": {"a": 6.342, "b": 3.86, "c": 7.448, "beta": 109.44}, "sites": [["Gd", "2e", 0.2081, 0.25, 0.3997], ["O", "2e", 0.0555, 0.25, 0.6468], ["O", "2e", 0.6071, 0.25, 0.4314], ["H", "2e", 0.1591, 0.25, 0.7764], ["H", "2e", 0.612, 0.25, 0.3028], ["I", "2e", 0.7198, 0.25, 0.9248]], "relaxed_in": "r²SCAN+rVV10", "starting_structure": "a calculated one, made by putting other elements into a structure from the Materials Project or the Crystallography Open Database and relaxing it with the learned potential PET-OMat"}, "ground_state": {"method": "r²SCAN+rVV10", "program": "our DFT code", "energy_above_hull_meV_per_atom": 0, "magnetic_order": "antiferromagnetic"}, "run_times": {"this_property": ["Our DFT code, r²SCAN+rVV10 single point with Bader charges (24 atoms, 120 k-points, spin-polarised): 81 s on 16 vCPUs (Intel Xeon)."]}}